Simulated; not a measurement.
{"formula": "LiSiBO4", "space_group": "I-4", "property": "lattice thermal conductivity", "of": {"temperature_K": 300}, "method": {"name": "the phonons' Boltzmann equation with three-phonon, four-phonon and isotope scattering, and wave-like tunnelling between branches, on forces from r²SCAN", "program": "The DFT code, phono3py 4.13 and FourPhonon 1.3, with our own scripts for the force constants", "known_error": "In our test of r²SCAN near 300 K on 44 crystals that are bonded in three dimensions, it lay typically 13% above single crystals' measured values and 50% above polycrystals', and one in ten was off by a factor of 2."}, "notes": ["The conductivity is a mean over directions, for the perfect lattice as it is at 0 K, whether or not that survives to this temperature.", "The force constants were fitted to the forces in 206 randomly displaced supercells, with Born charges found by perturbation theory with r²SCAN.", "The strongest bonds set the cubic forces' share, which says little of a loosely held atom.", "The carriers' medians are weighted by the heat that each mode carries, and that of the free path needn't be the product of the other two. These medians follow whichever modes still carry the heat, so more scattering can raise them.", "Branches are counted from the lowest at each wavevector.", "The phonons' mesh has 1,694 wavevectors, and a listed mode's share of the heat is that of all its equivalent wavevectors together. The modes nearest Γ also stand for the longer waves that the mesh misses, so their shares, and those of the lowest frequencies, depend on the mesh.", "Tunnelling between branches is in the conductivity, and is left out of the shares of the heat and of the medians.", "The grains' walls are taken to scatter every phonon. The values by axis within one grain include tunnelling.", "The crystal is taken as perfectly ordered, and any mixing of its elements on one kind of site, as in a solid solution, would usually lower the conductivity, and greatly if their masses differ widely.", "Wavevectors q are in the reciprocal axes of the conventional cell.", "The remaining notes are on the crystal's structure and ground state.", "The gap in r²SCAN is typically 20 to 30% too narrow, by our tests."], "values": {"conductivity_W_per_m_K": 28, "conductivity_by_axis_W_per_m_K": {"a": 28, "b": 28, "c": 27}, "isotopically_pure_conductivity_W_per_m_K": 29, "conductivity_in_100_nm_grains_W_per_m_K": 17, "conductivity_by_axis_within_one_100_nm_grain_W_per_m_K": {"a": 18, "b": 18, "c": 16}, "frequency_below_which_heat_is_carried_in_100_nm_grains_cm-1": {"50%": 167, "90%": 328}, "percent_of_heat_by_the_lowest_three_branches_in_100_nm_grains": 83, "lattice_thermal_diffusivity_mm2_per_s": 11, "isochoric_heat_capacity_MJ_per_m3_K": 2.49, "heat_carriers": {"median_free_path_nm": 44, "median_speed_km_per_s": 4.8, "median_lifetime_ps": 8.0, "percent_of_heat_capacity_that_carries_half_the_heat": 2.4}, "frequency_below_which_heat_is_carried_cm-1": {"50%": 134, "90%": 265}, "percent_of_heat_by_frequency_cm-1": {"0 to 50": 10, "50 to 100": 26, "100 to 150": 21, "150 to 200": 21, "200 to 250": 11, "250 to 300": 3, "300 to 350": 3, "over 350": 5}, "percent_of_heat_by_branch": {"1": 31, "2": 36, "3": 23, "4": 2, "5": 2, "6": 2, "7 to 21": 5}, "modes_that_carry_the_most_heat": [{"branch": 1, "at": "q = (1/11, 0, 0)", "equivalent_wavevectors": 4, "frequency_cm-1": 33, "speed_km_per_s": 4.8, "lifetime_ps": 120, "percent_of_heat": 2.8}, {"branch": 2, "at": "q = (1/11, 0, 0)", "equivalent_wavevectors": 4, "frequency_cm-1": 40, "speed_km_per_s": 5.7, "lifetime_ps": 85, "percent_of_heat": 2.7}, {"branch": 2, "at": "q = (1/11, 1/11, 1/7)", "equivalent_wavevectors": 8, "frequency_cm-1": 68, "speed_km_per_s": 5.6, "lifetime_ps": 55, "percent_of_heat": 2.6}, {"branch": 1, "at": "q = (1/11, 1/11, 0)", "equivalent_wavevectors": 4, "frequency_cm-1": 54, "speed_km_per_s": 5.5, "lifetime_ps": 98, "percent_of_heat": 2.5}, {"branch": 1, "at": "q = (1/11, 0, 1/7)", "equivalent_wavevectors": 8, "frequency_cm-1": 43, "speed_km_per_s": 4.2, "lifetime_ps": 73, "percent_of_heat": 2.2}, {"branch": 3, "at": "q = (0, 0, 1/7)", "equivalent_wavevectors": 2, "frequency_cm-1": 57, "speed_km_per_s": 8.2, "lifetime_ps": 65, "percent_of_heat": 2.1}, {"branch": 2, "at": "q = (1/11, 0, 1/7)", "equivalent_wavevectors": 8, "frequency_cm-1": 56, "speed_km_per_s": 5.5, "lifetime_ps": 37, "percent_of_heat": 1.9}, {"branch": 3, "at": "q = (1/11, 0, 0)", "equivalent_wavevectors": 4, "frequency_cm-1": 58, "speed_km_per_s": 8.3, "lifetime_ps": 27, "percent_of_heat": 1.8}], "heat_capacity_weighted_anharmonic_linewidth_percent_of_frequency": 0.83, "cubic_forces_at_classical_thermal_displacements_percent_of_harmonic": 12, "four_phonon_percent_of_heat_carrying_phonons_scattering": 6, "tunnelling_percent_of_conductivity": 1}, "structure": {"cell": {"a": 4.391, "c": 6.829}, "sites": [["Li", "2a", 0, 0, 0], ["Si", "2b", 0, 0, 0.5], ["B", "2c", 0, 0.5, 0.25], ["O", "8g", 0.1552, 0.2719, 0.3719]], "relaxed_in": "r²SCAN", "starting_structure": "a calculated one from the Materials Project"}, "ground_state": {"method": "r²SCAN", "program": "dft", "energy_above_hull_meV_per_atom": 0, "magnetic_order": "none"}, "notes_on_the_results": {"notes": ["The conductivity would be 6% higher without four-phonon scattering, and unchanged in the relaxation-time approximation.", "Our own correction for the longest sound waves, which phono3py's mesh samples poorly, gives 10% of the conductivity.", "By the fitted force constants, the lowest optical mode at Γ is 273 cm⁻¹, with 96% of its kinetic energy on O; and the lowest mode of the waves that double the cell, at q = (1/2, 0, 1/2), is 111 cm⁻¹, with 59% of its kinetic energy on O, 23% on Si and 10% on Li. A mode can be low because its atoms are heavy, so these shares needn't show which atom is held most loosely.", "A separate calculation of its harmonic spectrum, by frozen waves, found no imaginary mode at its own wavevectors."]}, "run_times": {"this_property": ["Drawing of randomly displaced supercells: 1 s on 4 vCPUs (Intel Xeon).", "r²SCAN single point, 210 runs: from 5 s (21 atoms, 12 k-points) to 13 s (35 atoms, 16 k-points) on 4 vCPUs (AMD EPYC), summing to 26 min.", "r²SCAN DFPT permittivity and Born charges with their ground state (7 atoms, 128 k-points, further k-points of its own for the field's response): 10 s on 4 vCPUs (AMD EPYC).", "phono3py and FourPhonon, phonon Boltzmann transport with three-phonon scattering and randomly sampled four-phonon processes, after a fit of force constants to given forces (7 atoms, 1,694 three-phonon q-points): 5.8 min on 16 vCPUs (AMD EPYC).", "Together these used 3.3 vCPU-hours."]}}